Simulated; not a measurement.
{"formula": "In2GeIBrCl2", "space_group": "I4mm", "property": "spin–orbit splittings at the band edges", "method": {"name": "r²SCAN with spin–orbit coupling", "program": "dft", "known_error": "In our tests on 11 semiconductors with no atom heavier than tellurium, r²SCAN's split-off energies were typically 5% under the measured ones (in Carrier and Wei, arXiv:cond-mat/0403409), while its gaps are usually too narrow, and its spin splittings have had only one test against measurement (Sakano et al., arXiv:1205.3005)."}, "notes": ["The bands, and so the gap, were made self-consistent with spin–orbit coupling, with no atom moved.", "Coordinates of k are in the reciprocal axes of the conventional cell.", "The remaining notes are on the crystal's structure and ground state.", "The gap of a halide in r²SCAN+rVV10 is typically 25 to 35% too narrow, by our tests."], "values": {"r²SCAN_gap_without_the_coupling_eV": 1.5, "r²SCAN_gap_with_the_coupling_eV": 1.44, "valence_top_at": "zone-boundary point k = (0.5, 0.5, 0)", "conduction_bottom_at": "zone-boundary point k = (0.5, 0.5, 0)", "valence_spin_splitting_meV": 0, "valence_spin_splitting_coefficient_α_eV_Å": 0.07, "conduction_spin_splitting_meV": 0, "conduction_spin_splitting_coefficient_α_eV_Å": "under 0.05"}, "structure": {"cell": {"a": 5.131, "c": 16.875}, "sites": [["In", "2a", 0, 0, 0], ["In", "2a", 0, 0, 0.276], ["Ge", "2a", 0, 0, 0.6233], ["I", "2a", 0, 0, 0.8025], ["Br", "2a", 0, 0, 0.4592], ["Cl", "4b", 0, 0.5, 0.1244]], "relaxed_in": "r²SCAN+rVV10", "starting_structure": "a calculated one from the Open Quantum Materials Database"}, "ground_state": {"method": "r²SCAN+rVV10", "program": "dft", "energy_above_hull_meV_per_atom": 168, "magnetic_order": "none"}, "notes_on_the_results": {"notes": ["Without the coupling, neither edge is a threefold level that lies clear of the other bands, so no split-off energy is given.", "Spins at the valence edge: the band's two branches lie within 1 meV of each other. Near the zone-boundary point k = (0.5, 0.5, 0) they part by 2αk, with a linear coefficient α of 0.07 eV Å along [1 −1 0], under 0.05 along [1 1 0], and next to nothing at right angles to both. The spins keep mostly to one axis, along [1 1 0]. Their component along it makes up 90% of their squared length, with each direction of k weighted by its splitting squared. The points that are equivalent to it, or nearly, have other axes, and over them all the share is 50%. Rashba's pattern makes up 20% of the spins' squared length, with the same weights.", "Spins at the conduction edge: the band's two branches lie within 1 meV of each other. Near the zone-boundary point k = (0.5, 0.5, 0) they have no splitting that is linear in k, or one with a coefficient under 0.05 eV Å. The fit gives about 0.009, which is too small to be resolved here."]}, "run_times": {"this_property": ["r²SCAN single point, 2 runs (7 atoms): 7 s (75 k-points) and 10 s (200 k-points) on 4 vCPUs (Intel Xeon).", "r²SCAN single point with band energies, 2 runs (7 atoms, 75 k-points): 10 s (bands at 15 k-points) and 14 s (bands at 50 k-points) on 4 vCPUs (Intel Xeon).", "r²SCAN+SOC single point with band energies (7 atoms, 75 k-points, with a search for the band edges over many further k-points): 17 s on 16 vCPUs (Intel Xeon).", "Together these used 7.3 vCPU-minutes."]}}